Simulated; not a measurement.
{"case": "H as an interstitial at the interface of Si₀.₇₅Ge₀.₂₅ on Si(110)", "method": "The results below are calculated by density functional theory, and not measured. Each follows the name of its functional. The learned potential PET-MAD relaxed 247 starting structures. From its lowest, the roomiest holes and displacements of the best, r²SCAN in our DFT code (PAW, 500 eV, Gaussian smearing of 0.1 eV) relaxed 28 to 0.02 eV/Å on a shifted 3×3 k-mesh, and gave the listed sites' values on 7×7. The cell keeps the clean superlattice's size. HSE06, also in our DFT code, ran on the whole cell at r²SCAN's structures. Its value is its difference from r²SCAN on 3×3, added to r²SCAN's. Taking that on 2×2 instead moves the energies and shifts that are given by up to 0.01 eV. Band edges are the bulk crystal's in the same functional, placed in the cell by the potential at its atoms. For the lower density, only each region's lowest site, and any undistorted rival of a distorted one, were relaxed again by r²SCAN in a wider cell, with spin where they had it and values on 3×4. The meshes leave a change of under about 0.03 eV between the densities unresolved. A site has spin only where a moment is given. Nothing has spin–orbit coupling.", "check_against_measurements": "Eight partition energies, of B, P and As between Si or Ge and SiGe and of Be and Zn at junctions on GaAs and InP, were compared with values worked out from measured concentrations, after scaling to the measured alloy where that differed. r²SCAN had the preferred side right in all eight and missed them by 0.05 eV (root mean square), and HSE06 by 0.07 eV, against 0.12 eV for guessing no preference. Arsenic was tested only against Ge, and the values on Si are means over two ordered alloys, of which that with 25% Ge gave P no preference. No measurement tested the segregation energies to the interface itself, the shifts, the offsets, any interstitial, any other dopant or host, or any other sort of junction.", "numerical_checks": "In 13 cases at such junctions, r²SCAN single points in VASP came within 0.02 eV of our DFT code's for one segregation energy each and any shift, and a finer k-mesh moved those by up to 0.02 eV. A longer search found no lower site for that energy. In eight more, with Li, Na, Cu, Br, Tl, Pb, Sc and Cd, r²SCAN in VASP came within 0.03 eV.", "limits": "This is one ordered interface at 0 K, with one dopant atom in each cell. It has no steps, dislocations, vacancies, clusters or second phases, which can dominate a real sample, and nothing tests whether so much of the dopant would dissolve.", "interface": "Calculated figures here are r²SCAN's, unless another method is named. The cell is a coherent (110) superlattice of 27 Å of Si and 27 Å of Si₀.₇₅Ge₀.₂₅, in the diamond structure, at r²SCAN's lattice constant of Si (a = 5.444 Å). The Si₀.₇₅Ge₀.₂₅ is compressed by 0.9% in the plane. The Si₀.₇₅Ge₀.₂₅ is an ordered stand-in for the random alloy, in which every atom has one Ge and three Si neighbours. The atoms and the period were relaxed in r²SCAN from the ideal lattice's sites. No intermixed or stepped interface was tried, and there are no dislocations.", "definitions": "The segregation energy is that of the cell with H on the lowest site found at the interface, less that with it on the lowest found in one side's interior, both as an interstitial. It is negative where the dopant prefers the interface, which reaches from about 3.9 Å under the boundary to 3.9 Å over it. The boundary is the height at which Si, below, meets Si₀.₇₅Ge₀.₂₅. The energies in sites count from that lowest site at the interface. Every cell is neutral and has one dopant, so in an interior too the dopants form a sheet. Its carriers can pass to the other side, 1 to 2 nm away, so that reference isn't a bulk crystal's at a set Fermi level. The shift is the rise that the dopant gives to the bands of Si₀.₇₅Ge₀.₂₅ against those of Si, from the electrostatic potential at each side's deep atoms, followed along its slope to the boundary. Only one of the cell's two interfaces is doped. An offset is the edge of Si₀.₇₅Ge₀.₂₅ less that of Si. H was also tried in place of Ge or Si, with DFT only where the potential put that near the lowest. Sites that replace different atoms are compared at the chemical potentials that the crystals Si and Si₃Ge set.", "warnings": ["The alloy is one ordered arrangement. In r²SCAN two such alloys on Si departed from a steady trend with Ge by about 0.1 eV in the conduction offset and 0.06 eV in donors' energies, so smaller values needn't have a random alloy's sign."], "dopant_density_in_1e14_per_cm2": 1.19, "segregation_energy_eV": {"from the interior of Si": {"r2SCAN": 0.0, "HSE06": -0.01}, "from the interior of Si₀.₇₅Ge₀.₂₅": {"r2SCAN": -0.02, "HSE06": -0.01}}, "band_offset_shift_eV": {"r2SCAN": null, "HSE06": null}, "lowest_site_at_the_interface": {"relaxed_in": "r2SCAN", "place": "the interface", "sort": "as an interstitial", "height_over_the_boundary_A": 0.0, "neighbours": "2 Si at 1.61 to 1.62 Å"}, "partition_energy_eV": {"inside Si₀.₇₅Ge₀.₂₅ less inside Si": {"r2SCAN": 0.01, "HSE06": 0.01}}, "band_offsets_eV": {"r2SCAN": {"clean": {"valence": 0.18, "conduction": -0.09}}, "HSE06": {"clean": {"valence": 0.2, "conduction": -0.09}}}, "at_a_lower_density_in_r2SCAN": {"dopant_density_in_1e14_per_cm2": 0.6, "segregation_energy_eV": {"from the interior of Si": -0.01, "from the interior of Si₀.₇₅Ge₀.₂₅": -0.01}, "band_offset_shift_eV": null, "neighbours_at_the_interface": "2 Si at 1.61 to 1.62 Å"}, "sites": [{"relaxed_in": "r2SCAN", "place": "the interior of Si", "sort": "as an interstitial", "height_over_the_boundary_A": -13.5, "neighbours": "2 Si at 1.61 Å", "counts_as_the_interface": false, "energy_eV": {"r2SCAN": 0.0, "HSE06": 0.01}}, {"relaxed_in": "r2SCAN", "place": "the interface", "sort": "as an interstitial", "height_over_the_boundary_A": -3.8, "neighbours": "2 Si at 1.61 Å", "counts_as_the_interface": true, "energy_eV": {"r2SCAN": 0.0, "HSE06": 0.0}, "band_offset_shift_eV": {"r2SCAN": null, "HSE06": null}}, {"relaxed_in": "r2SCAN", "place": "the interface", "sort": "as an interstitial", "height_over_the_boundary_A": -1.9, "neighbours": "2 Si at 1.61 Å", "counts_as_the_interface": true, "energy_eV": {"r2SCAN": 0.01}, "band_offset_shift_eV": {"r2SCAN": null}}, {"relaxed_in": "r2SCAN", "place": "the interface", "sort": "as an interstitial", "height_over_the_boundary_A": 0.0, "neighbours": "2 Si at 1.61 to 1.62 Å", "counts_as_the_interface": true, "energy_eV": {"r2SCAN": 0.0, "HSE06": 0.0}, "band_offset_shift_eV": {"r2SCAN": null, "HSE06": null}}, {"relaxed_in": "r2SCAN", "place": "the interface", "sort": "as an interstitial", "height_over_the_boundary_A": 0.1, "neighbours": "2 Si at 1.61 to 1.62 Å", "counts_as_the_interface": true, "energy_eV": {"r2SCAN": 0.02}, "band_offset_shift_eV": {"r2SCAN": null}}, {"relaxed_in": "r2SCAN", "place": "the interior of Si₀.₇₅Ge₀.₂₅", "sort": "as an interstitial", "height_over_the_boundary_A": 11.7, "neighbours": "2 Si at 1.61 to 1.62 Å", "counts_as_the_interface": false, "energy_eV": {"r2SCAN": 0.02, "HSE06": 0.01}}, {"relaxed_in": "r2SCAN", "place": "the interior of Si₀.₇₅Ge₀.₂₅", "sort": "as an interstitial", "height_over_the_boundary_A": 11.7, "neighbours": "1 Si at 1.59 Å and 1 Ge at 1.67 Å", "counts_as_the_interface": false, "energy_eV": {"r2SCAN": 0.03}}], "change_in_an_electrons_potential_energy": {"about": "In r²SCAN, with the dopant on that lowest site: the median over the other atoms in slices of 4 Å, against the deep atoms of Si.", "height_over_the_boundary_A": [-25, -21, -17, -13, -10, -6, -2, 2, 6, 10, 14, 18, 21, 25], "eV": [0.03, 0.03, 0.02, 0.01, -0.02, -0.07, -0.17, -0.17, -0.06, 0.0, 0.02, 0.03, 0.03, 0.03]}, "why_null": ["For r²SCAN's shift, HSE06's shift, the lower density's shift and a shift in sites: the doped cell has a partly filled band or bent bands, so that the shift depends on where it's read."], "structures": {"about": "Cartesian positions in Å, both relaxed in r²SCAN. The doped one has the lowest site at the interface, and began from PET-MAD's relaxed structure. Atoms count from 1.", "cell": [[9.4299, 0.0, 0.0], [3.1433, 8.8906, 0.0], [0.0, 0.0, 54.2579]], "boundary_z": 26.69, "clean": ["Si -0.015 0.019 0.723", "Si 6.272 4.464 0.723", "Si 7.082 6.674 0.694", "Si 0.796 2.229 0.694", "Si 7.061 -0.008 0.693", "Si 3.918 4.437 0.693", "Si 3.150 2.212 0.707", "Si 9.436 6.657 0.707", "Si 3.925 7.783 2.631", "Si 7.069 3.338 2.630", "Si 6.284 7.782 2.619", "Si 9.428 3.337 2.619", "Si 6.284 1.113 2.619", "Si 3.141 5.558 2.619", "Si 3.930 1.110 2.634", "Si 10.217 5.555 2.634", "Si 3.139 2.227 4.552", "Si 9.427 6.672 4.551", "Si 7.069 6.668 4.545", "Si 0.782 2.223 4.546", "Si 7.073 0.002 4.546", "Si 3.929 4.448 4.546", "Si 0.000 0.000 4.557", "Si 6.286 4.445 4.557", "Si 3.926 1.113 6.475", "Si 10.213 5.559 6.475", "Si 6.285 7.780 6.472", "Si 9.428 3.336 6.473", "Si 3.928 7.780 6.479", "Si 7.071 3.335 6.480", "Si 6.285 1.113 6.472", "Si 3.141 5.558 6.472", "Si -0.002 0.001 8.402", "Si 6.284 4.447 8.402", "Si 7.071 6.669 8.398", "Si 0.784 2.224 8.399", "Si 7.070 0.001 8.398", "Si 3.926 4.446 8.398", "Si 3.141 2.224 8.400", "Si 9.428 6.669 8.401", "Si 3.927 7.781 10.326", "Si 7.070 3.336 10.326", "Si 6.285 7.781 10.324", "Si 9.428 3.336 10.324", "Si 6.285 1.113 10.324", "Si 3.142 5.558 10.324", "Si 3.928 1.112 10.325", "Si 10.214 5.558 10.325", "Si 3.141 2.223 12.250", "Si 9.428 6.669 12.249", "Si 7.070 6.669 12.249", "Si 0.784 2.224 12.249", "Si 7.070 0.001 12.249", "Si 3.927 4.446 12.249", "Si -0.002 0.001 12.250", "Si 6.284 4.446 12.251", "Si 3.927 1.113 14.175", "Si 10.214 5.558 14.175", "Si 6.285 7.781 14.175", "Si 9.428 3.335 14.175", "Si 3.928 7.780 14.174", "Si 7.071 3.335 14.174", "Si 6.285 1.112 14.175", "Si 3.142 5.558 14.175", "Si -0.001 0.001 16.098", "Si 6.285 4.446 16.099", "Si 7.071 6.669 16.100", "Si 0.784 2.223 16.100", "Si 7.071 0.001 16.101", "Si 3.927 4.447 16.100", "Si 3.142 2.224 16.099", "Si 9.428 6.669 16.100", "Si 3.928 7.780 18.023", "Si 7.071 3.335 18.023", "Si 6.285 7.780 18.025", "Si 9.429 3.335 18.026", "Si 6.285 1.112 18.026", "Si 3.142 5.557 18.027", "Si 3.927 1.113 18.024", "Si 10.214 5.557 18.024", "Si 3.142 2.222 19.949", "Si 9.429 6.668 19.949", "Si 7.071 6.670 19.952", "Si 0.785 2.224 19.952", "Si 7.071 0.000 19.952", "Si 3.929 4.445 19.952", "Si -0.001 0.002 19.945", "Si 6.285 4.447 19.945", "Si 3.930 1.110 21.873", "Si 10.217 5.555 21.873", "Si 6.284 7.779 21.879", "Si 9.427 3.334 21.879", "Si 3.926 7.782 21.868", "Si 7.070 3.336 21.867", "Si 6.287 1.113 21.878", "Si 3.144 5.558 21.877", "Si 0.000 -0.002 23.793", "Si 6.287 4.443 23.793", "Si 7.073 6.667 23.804", "Si 0.787 2.222 23.804", "Si 7.071 0.000 23.804", "Si 3.929 4.446 23.805", "Si 3.141 2.227 23.791", "Si 9.427 6.672 23.791", "Si 3.941 7.763 25.700", "Si 7.084 3.317 25.700", "Si 6.295 7.789 25.729", "Si 9.438 3.343 25.729", "Si 6.274 1.107 25.730", "Si 3.131 5.552 25.730", "Si 3.920 1.123 25.716", "Si 10.207 5.568 25.717", "Si 3.149 2.214 27.658", "Si 9.435 6.659 27.658", "Si 7.085 6.703 27.667", "Si 0.799 2.258 27.667", "Si 7.035 -0.001 27.667", "Si 3.892 4.444 27.667", "Ge -0.014 0.020 27.631", "Ge 6.273 4.465 27.631", "Si 3.937 1.100 29.586", "Si 10.224 5.545 29.586", "Si 6.313 7.774 29.617", "Si 9.456 3.328 29.617", "Ge 3.931 7.776 29.623", "Ge 7.075 3.331 29.623", "Si 6.283 1.084 29.617", "Si 3.139 5.530 29.617", "Si -0.003 0.005 31.581", "Si 6.283 4.451 31.580", "Si 7.046 6.670 31.565", "Si 0.760 2.225 31.566", "Si 7.080 0.026 31.566", "Si 3.936 4.472 31.566", "Ge 3.138 2.232 31.533", "Ge 9.424 6.676 31.532", "Si 3.937 7.769 33.492", "Si 7.080 3.324 33.492", "Si 6.283 7.753 33.515", "Si 9.427 3.308 33.515", "Si 6.313 1.106 33.515", "Si 3.169 5.551 33.515", "Ge 3.934 1.104 33.529", "Ge 10.220 5.550 33.529", "Si 3.139 2.230 35.480", "Si 9.425 6.675 35.481", "Si 7.078 6.693 35.465", "Si 0.792 2.247 35.465", "Si 7.047 0.003 35.465", "Si 3.904 4.448 35.465", "Ge -0.004 0.006 35.440", "Ge 6.283 4.451 35.440", "Si 3.936 1.102 37.393", "Si 10.223 5.547 37.392", "Si 6.312 7.774 37.415", "Si 9.456 3.329 37.414", "Ge 3.933 7.771 37.436", "Ge 7.078 3.326 37.435", "Si 6.283 1.085 37.415", "Si 3.140 5.530 37.415", "Si -0.006 0.008 39.385", "Si 6.281 4.453 39.384", "Si 7.047 6.672 39.365", "Si 0.760 2.227 39.365", "Si 7.077 0.024 39.365", "Si 3.934 4.470 39.365", "Ge 3.139 2.228 39.342", "Ge 9.425 6.673 39.341", "Si 3.935 7.770 41.296", "Si 7.079 3.325 41.295", "Si 6.282 7.753 41.316", "Si 9.426 3.308 41.316", "Si 6.312 1.106 41.315", "Si 3.169 5.552 41.315", "Ge 3.934 1.104 41.338", "Ge 10.220 5.550 41.338", "Si 3.136 2.231 43.287", "Si 9.423 6.676 43.287", "Si 7.076 6.692 43.266", "Si 0.789 2.247 43.266", "Si 7.046 0.004 43.266", "Si 3.903 4.450 43.265", "Ge -0.005 0.005 43.245", "Ge 6.281 4.450 43.244", "Si 3.934 1.103 45.199", "Si 10.221 5.549 45.199", "Si 6.313 7.775 45.215", "Si 9.456 3.330 45.215", "Ge 3.934 7.772 45.240", "Ge 7.077 3.327 45.240", "Si 6.281 1.086 45.216", "Si 3.138 5.531 45.215", "Si -0.008 0.010 47.188", "Si 6.279 4.455 47.188", "Si 7.047 6.672 47.166", "Si 0.760 2.227 47.166", "Si 7.076 0.025 47.165", "Si 3.932 4.470 47.165", "Ge 3.139 2.228 47.151", "Ge 9.426 6.673 47.151", "Si 3.932 7.773 49.100", "Si 7.076 3.328 49.100", "Si 6.279 7.753 49.114", "Si 9.423 3.308 49.114", "Si 6.313 1.108 49.114", "Si 3.170 5.553 49.114", "Ge 3.935 1.102 49.148", "Ge 10.222 5.549 49.149", "Si 3.134 2.234 51.095", "Si 9.420 6.680 51.095", "Si 7.074 6.695 51.063", "Si 0.788 2.250 51.063", "Si 7.045 0.005 51.064", "Si 3.902 4.451 51.064", "Ge -0.003 0.003 51.057", "Ge 6.283 4.449 51.057", "Si 3.921 1.121 53.023", "Si 10.208 5.566 53.023", "Si 6.323 7.781 53.014", "Si 9.467 3.336 53.014", "Ge 3.941 7.761 53.052", "Ge 7.085 3.316 53.051", "Si 6.271 1.078 53.013", "Si 3.128 5.523 53.013"], "doped": ["Si -0.011 0.020 0.725", "Si 6.276 4.465 0.725", "Si 7.085 6.675 0.695", "Si 0.799 2.230 0.695", "Si 7.065 -0.007 0.695", "Si 3.922 4.438 0.695", "Si 3.152 2.215 0.710", "Si 9.439 6.660 0.710", "Si 3.930 7.782 2.629", "Si 7.074 3.336 2.629", "Si 6.289 7.781 2.619", "Si 9.432 3.336 2.619", "Si 6.288 1.113 2.619", "Si 3.145 5.558 2.619", "Si 3.935 1.108 2.631", "Si 10.221 5.553 2.632", "Si 3.146 2.223 4.547", "Si 9.432 6.668 4.548", "Si 7.075 6.664 4.542", "Si 0.789 2.219 4.542", "Si 7.078 -0.002 4.542", "Si 3.935 4.444 4.542", "Si 0.005 -0.004 4.553", "Si 6.292 4.442 4.553", "Si 3.934 1.107 6.467", "Si 10.221 5.552 6.468", "Si 6.292 7.775 6.466", "Si 9.435 3.330 6.467", "Si 3.935 7.773 6.473", "Si 7.079 3.328 6.473", "Si 6.292 1.107 6.466", "Si 3.148 5.552 6.467", "Si 0.006 -0.007 8.393", "Si 6.293 4.438 8.393", "Si 7.080 6.660 8.388", "Si 0.793 2.215 8.389", "Si 7.079 -0.008 8.388", "Si 3.936 4.437 8.389", "Si 3.150 2.215 8.390", "Si 9.437 6.660 8.392", "Si 3.938 7.769 10.313", "Si 7.081 3.323 10.313", "Si 6.295 7.769 10.312", "Si 9.438 3.324 10.313", "Si 6.295 1.101 10.312", "Si 3.151 5.547 10.313", "Si 3.938 1.100 10.310", "Si 10.225 5.546 10.313", "Si 3.153 2.210 12.231", "Si 9.440 6.655 12.237", "Si 7.083 6.654 12.234", "Si 0.796 2.209 12.235", "Si 7.083 -0.014 12.234", "Si 3.939 4.432 12.235", "Si 0.010 -0.013 12.236", "Si 6.296 4.432 12.236", "Si 3.942 1.095 14.150", "Si 10.228 5.540 14.158", "Si 6.299 7.764 14.157", "Si 9.441 3.319 14.159", "Si 3.942 7.763 14.156", "Si 7.084 3.317 14.156", "Si 6.298 1.096 14.157", "Si 3.155 5.542 14.159", "Si 0.014 -0.018 16.079", "Si 6.300 4.427 16.079", "Si 7.087 6.648 16.078", "Si 0.799 2.204 16.081", "Si 7.087 -0.020 16.078", "Si 3.943 4.427 16.081", "Si 3.156 2.206 16.069", "Si 9.444 6.649 16.082", "Si 3.946 7.759 18.000", "Si 7.087 3.312 18.000", "Si 6.303 7.759 18.001", "Si 9.444 3.314 18.006", "Si 6.302 1.090 18.001", "Si 3.159 5.537 18.006", "Si 3.946 1.089 17.982", "Si 10.233 5.534 18.003", "Si 3.158 2.203 19.895", "Si 9.450 6.642 19.928", "Si 7.093 6.643 19.923", "Si 0.801 2.201 19.930", "Si 7.091 -0.027 19.923", "Si 3.946 4.425 19.930", "Si 0.018 -0.021 19.921", "Si 6.302 4.423 19.921", "Si 3.951 1.083 21.804", "Si 10.235 5.532 21.856", "Si 6.306 7.752 21.845", "Si 9.445 3.311 21.859", "Si 3.955 7.755 21.836", "Si 7.089 3.303 21.836", "Si 6.308 1.085 21.844", "Si 3.162 5.536 21.859", "Si 0.036 -0.027 23.762", "Si 6.303 4.404 23.762", "Si 7.091 6.621 23.762", "Si 0.793 2.205 23.795", "Si 7.113 -0.031 23.762", "Si 3.947 4.435 23.795", "Si 3.143 2.226 23.687", "Si 9.445 6.650 23.773", "Si 3.941 7.760 25.693", "Si 7.090 3.319 25.693", "Si 6.293 7.698 25.693", "Si 9.448 3.343 25.720", "Si 6.364 1.081 25.693", "Si 3.132 5.545 25.720", "Si 4.065 0.922 25.371", "Si 10.210 5.568 25.714", "Si 3.005 2.422 28.022", "Si 9.437 6.661 27.665", "Si 7.091 6.709 27.678", "Si 0.711 2.283 27.708", "Si 7.031 -0.001 27.678", "Si 3.901 4.539 27.707", "Ge -0.012 0.015 27.637", "Ge 6.280 4.464 27.637", "Si 3.939 1.100 29.692", "Si 10.211 5.567 29.606", "Si 6.300 7.783 29.629", "Si 9.418 3.360 29.661", "Ge 3.920 7.819 29.662", "Ge 7.041 3.358 29.662", "Si 6.282 1.101 29.629", "Si 3.126 5.579 29.661", "Si -0.020 0.042 31.619", "Si 6.257 4.480 31.619", "Si 7.031 6.693 31.588", "Si 0.741 2.255 31.601", "Si 7.065 0.049 31.588", "Si 3.917 4.501 31.601", "Ge 3.120 2.259 31.607", "Ge 9.410 6.700 31.552", "Si 3.922 7.794 33.520", "Si 7.064 3.347 33.520", "Si 6.268 7.774 33.539", "Si 9.410 3.336 33.547", "Si 6.301 1.129 33.539", "Si 3.151 5.579 33.547", "Ge 3.923 1.123 33.590", "Ge 10.203 5.577 33.556", "Si 3.123 2.255 35.527", "Si 9.409 6.700 35.507", "Si 7.064 6.714 35.488", "Si 0.777 2.271 35.493", "Si 7.035 0.026 35.488", "Si 3.889 4.472 35.493", "Ge -0.017 0.030 35.468", "Ge 6.267 4.474 35.468", "Si 3.924 1.122 37.428", "Si 10.210 5.569 37.415", "Si 6.301 7.795 37.438", "Si 9.443 3.351 37.440", "Ge 3.924 7.792 37.461", "Ge 7.066 3.346 37.461", "Si 6.271 1.106 37.438", "Si 3.126 5.553 37.440", "Si -0.016 0.028 39.408", "Si 6.270 4.472 39.408", "Si 7.037 6.690 39.386", "Si 0.750 2.246 39.388", "Si 7.068 0.044 39.386", "Si 3.924 4.490 39.388", "Ge 3.128 2.249 39.373", "Ge 9.415 6.694 39.364", "Si 3.927 7.788 41.315", "Si 7.069 3.342 41.315", "Si 6.273 7.770 41.335", "Si 9.416 3.326 41.336", "Si 6.304 1.124 41.335", "Si 3.160 5.570 41.336", "Ge 3.927 1.120 41.362", "Ge 10.213 5.566 41.357", "Si 3.130 2.246 43.308", "Si 9.417 6.692 43.304", "Si 7.070 6.708 43.282", "Si 0.784 2.263 43.283", "Si 7.040 0.019 43.282", "Si 3.896 4.464 43.283", "Ge -0.012 0.023 43.264", "Ge 6.274 4.468 43.264", "Si 3.929 1.117 45.216", "Si 10.215 5.562 45.214", "Si 6.307 7.789 45.231", "Si 9.450 3.344 45.231", "Ge 3.929 7.784 45.254", "Ge 7.072 3.339 45.254", "Si 6.275 1.099 45.231", "Si 3.132 5.544 45.231", "Si -0.011 0.021 47.200", "Si 6.275 4.466 47.200", "Si 7.042 6.683 47.177", "Si 0.756 2.238 47.178", "Si 7.073 0.037 47.177", "Si 3.929 4.482 47.178", "Ge 3.134 2.241 47.166", "Ge 9.421 6.686 47.165", "Si 3.930 7.783 49.110", "Si 7.073 3.338 49.110", "Si 6.276 7.762 49.125", "Si 9.420 3.317 49.125", "Si 6.311 1.118 49.125", "Si 3.167 5.564 49.125", "Ge 3.933 1.111 49.158", "Ge 10.220 5.556 49.157", "Si 3.134 2.241 51.103", "Si 9.420 6.686 51.102", "Si 7.075 6.701 51.070", "Si 0.789 2.256 51.070", "Si 7.044 0.012 51.070", "Si 3.901 4.457 51.070", "Ge -0.005 0.011 51.065", "Ge 6.282 4.457 51.065", "Si 3.923 1.125 53.028", "Si 10.209 5.570 53.028", "Si 6.324 7.786 53.019", "Si 9.467 3.341 53.019", "Ge 3.943 7.764 53.054", "Ge 7.086 3.319 53.054", "Si 6.272 1.081 53.019", "Si 3.129 5.527 53.019", "H 3.525 1.685 26.677"]}, "run_times": ["r²SCAN relaxation in our DFT code, 23 runs (224 to 225 atoms): 134 to 506 s each on 16 vCPUs (AMD EPYC).", "search of the dopant's sites with the learned potential PET-MAD (224 atoms): 654 s on 16 vCPUs (Intel Xeon).", "r²SCAN relaxation in our DFT code, 10 runs (225 to 449 atoms): 118 to 775 s each on 32 vCPUs (AMD EPYC).", "run in our DFT code that needed a larger machine, 6 runs (225 atoms): 355 to 423 s each on 16 vCPUs (AMD EPYC).", "r²SCAN single point in our DFT code, 18 runs (224 to 449 atoms): 221 to 694 s each on 32 vCPUs (AMD EPYC).", "r²SCAN single point in our DFT code, 11 runs (224 to 225 atoms): 59 to 421 s each on 16 vCPUs (AMD EPYC).", "HSE06 single point in our DFT code, 5 runs (224 to 225 atoms): 218 to 514 s each on 60 vCPUs (Intel Xeon).", "HSE06 single point in our DFT code, 5 runs (224 to 225 atoms): 93 to 141 s each on 32 vCPUs (AMD EPYC).", "r²SCAN band edges of a bulk crystal in our DFT code, 4 runs (2 to 8 atoms): 4 to 16 s each on 16 vCPUs (AMD EPYC).", "HSE06 band edges of a bulk crystal in our DFT code, 2 runs (2 to 8 atoms): 6 to 18 s each on 16 vCPUs (AMD EPYC)."]}